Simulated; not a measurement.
{"formula": "Cu3PS4", "space_group": "Pmn2_1", "property": "an insulator's optical gap, which is its quasiparticle gap less the exciton's binding", "method": {"name": "G₀W₀ with the Wannier–Mott model, starting from the crystal as relaxed in r²SCAN", "program": "dft", "as_run": ["Optical gap by G₀W₀, with the Wannier–Mott model in place of the Bethe–Salpeter equation, in the DFT code, from r²SCAN's states on its structure from r²SCAN. Spin–orbit coupling, phonons and the ions' screening are left out."], "by_quantity": ["optical gap: G₀W₀ and the Wannier–Mott model, for the lowest exciton, which may be dark or indirect; with the binding by the Wannier–Mott model"], "in_general": "The lowest singlet exciton's binding energy is taken off G₀W₀'s gap from r²SCAN. Spin–orbit coupling, phonons and the ions' screening are left out. The result missed 45 measured optical gaps above 3 eV by 0.4 eV on average, against HSE06's 0.8. It averaged 0.3 eV too low above 5 eV. Those tests extrapolated the basis, where this calculation takes the DFT code's correction for it, and their errors needn't hold where compact d or f levels form a band edge. The DFT code calculates the quasiparticle levels and solves the equation. Our own scripts extrapolate both in k-points, apply the DFT code's correction for the incomplete basis, subtract the binding from the gap, and use the Wannier–Mott formula for an exciton that is too wide.", "caveats": ["No parameter was fitted to measurement, but r²SCAN is G₀W₀'s usual start here because it came nearest to measured gaps in tests, which may have included this crystal."]}, "notes": ["Optical gap by G₀W₀, with the Wannier–Mott model in place of the Bethe–Salpeter equation, in the DFT code, from r²SCAN's states on its structure from r²SCAN. Spin–orbit coupling, phonons and the ions' screening are left out."], "caution": "Some of these results are doubtful; see the notes after them.", "values": {"optical_gap_by_G₀W₀_and_the_Wannier–Mott_model_in_eV": "2.19 (with the binding by the Wannier–Mott model)", "energy_of_the_lowest_direct_exciton_by_G₀W₀_and_the_Wannier–Mott_model_in_eV": 2.19, "excess_of_the_least_direct_gap_over_the_band_gap_by_G₀W₀_before_the_exciton_in_eV": 0, "binding_energy_of_the_exciton_that_the_optical_gap_counts_in_eV": "0.04 (by the Wannier–Mott model)", "band_gap_by_G₀W₀_before_the_exciton_in_eV": 2.23, "is_found_to_have_a_dark_or_weak_lowest_exciton_with_no_bright_line_within_0.4_eV_(counted_as_no_if_its_brightness_isn't_calculated)": false}, "structure": {"cell": {"a": 7.22, "b": 6.291, "c": 6.038}, "sites": [["Cu", "2a", 0, 0.1514, 0], ["Cu", "4b", 0.2471, 0.3248, 0.4924], ["P", "2a", 0, 0.8256, 0.5027], ["S", "2a", 0, 0.1355, 0.6231], ["S", "2a", 0, 0.8213, 0.158], ["S", "4b", 0.2372, 0.668, 0.6183]], "relaxed_in": "r²SCAN", "starting_structure": "a measured one from the Crystallography Open Database"}, "notes_on_the_results": {"notes": ["Band gap by G₀W₀: 2.23 eV, direct, at Γ. Other k-points, in another valley or along a flat band, lie so near an edge in energy that whether the gap is direct is too close to tell. Taken at face value, the conduction band is about as high at a point near k = (0, 0, 0.4) as at Γ. In r²SCAN the valence-band top lies elsewhere, at the zone-boundary point k = (0, 0.5, 0). G₀W₀ puts the band there 0.05 eV below its own top. In r²SCAN the conduction-band bottom is at a point near k = (0, 0, 0.4), where G₀W₀'s band is too near its own bottom to tell which is lower. Here k is in the reciprocal axes of the conventional cell.", "The bands' curvature at r²SCAN's least direct gap suggests an exciton with a radius of 22 Å, too wide for the equation's k-meshes, so the equation wasn't tried. The Wannier–Mott model stands in, with r²SCAN's masses and an electronic permittivity of 8.66 by perturbation theory. It gives a binding energy of 0.04 eV. The exciton's brightness isn't calculated.", "Optical gap: 2.19 eV, with a numerical error of about 0.25 eV. That error's share from the basis isn't measured for this crystal, but is taken as 40% of G₀W₀'s correction for it, and at least 0.25 eV.", "The compact d levels of Cu converge very slowly with the basis in GW, so where they form a band edge, the gap rests on the DFT code's correction for that basis, and may be off by a few tenths of an eV."], "on_the_method": {"caveats": ["The bands' curvature at r²SCAN's least direct gap suggests an exciton with a radius of 22 Å, too wide for the equation's k-meshes, so the equation wasn't tried. The Wannier–Mott model stands in, with r²SCAN's masses and an electronic permittivity of 8.66 by perturbation theory. It gives a binding energy of 0.04 eV.", "The compact d levels of Cu converge very slowly with the basis in GW, so where they form a band edge, the gap rests on the DFT code's correction for that basis, and may be off by a few tenths of an eV."], "uncertainty_of_the_calculation": {"optical gap": "0.25 eV"}}}, "run_times": {"this_calculation": ["G₀W₀@r²SCAN quasiparticle energies with their ground state (16 atoms, 8 k-points, 709 bands, 100 eV screening cutoff): 59 s on 4 vCPUs (AMD EPYC).", "G₀W₀@r²SCAN quasiparticle energies with their ground state (16 atoms, 3×3×3 k-mesh, 709 bands, 100 eV screening cutoff): 34 s on 16 vCPUs (AMD EPYC).", "G₀W₀@r²SCAN quasiparticle energies without the basis correction, with their ground state (16 atoms, 3×3×3 k-mesh, 709 bands, 100 eV screening cutoff): 2.4 min on 4 vCPUs (Intel Xeon).", "G₀W₀@r²SCAN quasiparticle energies with the basis correction, with their ground state (16 atoms, 3×3×3 k-mesh, 454 bands, 100 eV screening cutoff): 2.6 min on 4 vCPUs (Intel Xeon).", "r²SCAN single point with band energies (16 atoms, 36 k-points, bands at 7 k-points): 15 s on 4 vCPUs (AMD EPYC).", "r²SCAN single point with band energies (16 atoms, 150 k-points, bands at 53 k-points): 13 s on 16 vCPUs (AMD EPYC).", "r²SCAN DFPT permittivity and Born charges with their ground state (16 atoms, 160 k-points, 640-point k-mesh for the field's response in a reduced basis): 8.4 min on 16 vCPUs (AMD EPYC).", "Together these used 2.9 vCPU-hours."]}}